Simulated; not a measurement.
{"formula": "Li2In2GeSe6", "space_group": "Cc", "property": "relaxed structure and ground state", "method": {"name": "revPBE+D3", "program": "dft", "in_general": "The crystal is relaxed with density functional theory in a plane-wave PAW code, using revPBE+D3, with spin. That is revPBE, a GGA functional, with the D3(BJ) correction for dispersion forces. DFT starts from a learned potential's guess (PET-MAD or PET-OMat) where that lies near the starting structure, and from the starting structure too where the guess goes far. A few collinear magnetic orders are tried wherever a moment survives, and the relaxation keeps the starting symmetry unless such an order lowers it. All this is at 0 K, for perfectly ordered crystals, without zero-point energy, spin–orbit coupling or a Hubbard U."}, "values": {"volume_Å3_per_atom": 24.36, "density_g_per_cm3": 4.89, "formation_energy_eV_per_atom": -0.675, "band_gap_eV": 1.27, "least_direct_gap_eV": 1.27, "magnetic_order": "none"}, "structure": {"cell": {"a": 12.572, "b": 7.247, "c": 12.588, "beta": 110.83}, "sites": [["Li", "4a", 0, 0.1008, 0], ["Li", "4a", 0.2211, 0.3083, 0.6786], ["In", "4a", 0.0343, 0.3962, 0.3249], ["In", "4a", 0.3505, 0.0701, 0.0207], ["Ge", "4a", 0.2832, 0.2351, 0.258], ["Se", "4a", 0.0293, 0.2511, 0.5125], ["Se", "4a", 0.1944, 0.2723, 0.0615], ["Se", "4a", 0.2072, 0.9715, 0.3099], ["Se", "4a", 0.2469, 0.4871, 0.3572], ["Se", "4a", 0.4031, 0.2455, 0.6309], ["Se", "4a", 0.48, 0.2521, 0.301]], "relaxed_in": "revPBE+D3", "starting_structure": "a measured one from the Crystallography Open Database", "before_relaxation": {"space_group": "Cc", "cell": {"a": 12.723, "b": 7.453, "c": 12.67, "beta": 109.83}, "sites": [["Li", "4a", 0, 0.099, 0], ["Li", "4a", 0.2073, 0.306, 0.6514], ["In", "4a", 0.0189, 0.4084, 0.3067], ["In", "4a", 0.3421, 0.0711, 0.0029], ["Ge", "4a", 0.2721, 0.2323, 0.2472], ["Se", "4a", 0.0131, 0.2558, 0.4877], ["Se", "4a", 0.1963, 0.264, 0.0536], ["Se", "4a", 0.1995, 0.9772, 0.3009], ["Se", "4a", 0.2247, 0.4853, 0.3295], ["Se", "4a", 0.3947, 0.2253, 0.6164], ["Se", "4a", 0.4654, 0.248, 0.299]]}}, "measured": ["Measured at an unlisted temperature: a = 12.723 Å, b = 7.453 Å, c = 12.670 Å and β = 109.83° (Yin et al., Inorganic Chemistry, 2012; COD 4329226). The relaxed volume is 5.2% smaller. In the measured cell, the relaxed fractional coordinates put every atom within 0.19 Å of its measured place."], "notes_on_the_results": {"notes": ["Relaxed Li₂In₂GeSe₆: space group Cc, 22 atoms in the primitive cell, 24.36 Å³ per atom, 4.89 g/cm³", "Neighbours: Li1 has 5 Se (4 at 2.57 to 2.65 and 1 at 3.11 Å). Li2 has 5 Se (4 at 2.60 to 2.66 and 1 at 3.34 Å) [1 more Se at 3.88 Å]. In1 and In2 have 4 Se at 2.61 to 2.66 Å [InSe₄, with angles of 88 to 121°]. Ge has 4 Se (1 at 2.33, 2 at 2.34 and 1 at 2.35 Å) [GeSe₄ tetrahedron, angles 103 to 119°]. Se1 has 2 Li at 2.57 and 2.60 Å and 2 In at 2.61 and 2.63 Å. Se2 and Se4 have 1 Ge at 2.34 to 2.35 Å, 2 Li (1 at 2.60 to 2.62 and 1 at 3.11 to 3.34 Å) and 1 In at 2.64 Å. Se3 and Se6 have 1 Ge at 2.33 to 2.34 Å, 1 In at 2.64 to 2.66 Å and 1 Li at 2.65 to 2.66 Å. Se5 has 2 Li at 2.60 and 2.62 Å and 2 In at 2.62 and 2.63 Å. The shortest Li–Ge distance is 3.46 Å, In–Ge 3.59 Å, In–In 3.91 Å and Li–In 3.94 Å.", "DFT ends in this structure both from the starting structure and from a learned potential's guess.", "Formation energy: −0.675 eV per atom, from bcc Li (space group Im-3m), fcc In (space group Fm-3m, not its usual form), Ge (space group Fd-3m) and trigonal Se (space group P3_121).", "Magnetism: no moments survive from a start with parallel spins.", "Band gap (revPBE+D3): 1.27 eV, direct, at Γ."]}, "run_times": {"this_calculation": ["The learned potential PET-MAD, first guess at the structure, which DFT may not use (22 atoms): 12 s on 4 vCPUs (AMD EPYC).", "revPBE+D3 single point, 3 runs (22 atoms): from 33 s (18 k-points, spin-polarised) to 48 s (75 k-points) on 4 vCPUs (AMD EPYC), summing to 1.9 min.", "revPBE+D3 relaxation (22 atoms, 18 k-points, 9 steps): 15 s on 16 vCPUs (AMD EPYC).", "revPBE+D3 relaxation (22 atoms, 15 k-points, 7 steps): 28 s on 4 vCPUs (AMD EPYC).", "revPBE+D3 single point with band energies (22 atoms, 24 k-points, bands at 54 k-points): 31 s on 16 vCPUs (AMD EPYC).", "revPBE+D3 single point with band energies (22 atoms, 24 k-points, bands at 5 k-points): 24 s on 4 vCPUs (AMD EPYC).", "s-dftd3, D3 dispersion energies at several volumes (22 atoms): 1 s on 4 vCPUs (AMD EPYC).", "Together these used 24 vCPU-minutes."]}}